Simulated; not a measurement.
{"formula": "La2RhSe", "space_group": "Cmcm", "property": "plasma frequency and Fermi velocity", "method": {"name": "r²SCAN+rVV10", "program": "The DFT code and BoltzTraP2 26.3.1", "known_error": "In our tests on 28 metals, its plasma frequencies missed the measured ones by 13% in the median and were mostly too high, most of all in the magnets Fe and FeSn, at 1.7 and 2.6 times the measured."}, "notes": ["BoltzTraP2 interpolated the bands from 1224 irreducible k-points. The sums over the Fermi surface are at 300 K, without spin–orbit coupling. The plasma frequency is Drude's, unscreened. All electrons are taken to have one mean free path λ, which isn't calculated. Correlations that make electrons heavier are left out."], "values": {"plasma_frequency_eV": 3.43, "rms_fermi_velocity_1e5_m_per_s": 3.93, "resistivity_times_mean_free_path_1e-16_ohm_m2": 18.7, "lowest_plasma_frequency_eV": 1.27, "highest_plasma_frequency_eV": 4.25, "resistivity_times_mean_free_path_along_best_axis_1e-16_ohm_m2": 12.8, "resistivity_times_mean_free_path_along_worst_axis_1e-16_ohm_m2": 100}, "structure": {"cell": {"a": 4.063, "b": 23.242, "c": 4.442}, "sites": [["La", "4c", 0, 0.0585, 0.25], ["La", "4c", 0, 0.3281, 0.25], ["Rh", "4c", 0, 0.4507, 0.25], ["Se", "4c", 0, 0.1919, 0.25]], "relaxed_in": "r²SCAN+rVV10", "starting_structure": "a calculated one from the Alexandria database"}, "ground_state": {"method": "r²SCAN+rVV10", "program": "dft", "energy_above_hull_meV_per_atom": 75, "magnetic_order": "none"}, "notes_on_the_results": {"notes": ["The plasma frequency is 4.25 eV along a, 3.96 along c and 1.27 along b, with a root mean square of 3.43. On their own k-mesh, these sums have 0.77 states per eV and atom at the Fermi level.", "The resistivity times λ is 12.8 × 10⁻¹⁶ Ω m² along c, 13.8 along a and 100 along b, with a harmonic mean of 18.7."]}, "run_times": {"this_property": ["r²SCAN+rVV10 single point with band energies, 7 runs (8 atoms, 200 k-points): from 15 s (bands at 85 k-points) to 45 s (bands at 1,224 k-points) on 16 vCPUs (Intel Xeon), summing to 3.5 min.", "BoltzTraP2, band interpolation and Boltzmann transport, 4 runs (8 atoms, 4 bands): from 3 s (85 irreducible k-points) to 10 s (1,224 irreducible k-points) on 4 vCPUs (Intel Xeon), summing to 21 s.", "Together these used 57 vCPU-minutes."]}}